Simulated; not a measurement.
{"formula": "Cs2LiTlBi2", "space_group": "Ibam", "property": "orbital make-up of the electronic states", "method": {"name": "r²SCAN+rVV10, with Löwdin's projections of the states", "program": "our DFT code", "known_error": "In our tests on 61 crystals, our DFT code and VASP agreed within 0.05 eV on a centre and 1 point on a share nine times in ten, but another choice of orbitals often changes a share by 10 to 60% of itself, and typically moves a centre by 0.1 eV, or by 0.3 for an early metal's d and 0.7 for a metal's p."}, "notes": ["Our DFT code projects the states on free atoms' orbitals, made orthogonal by Löwdin's method, and our own script averages over energy, so counts and shares are approximate.", "A shell's centre is the mean energy of the middle 80% of its filled states, over all its element's atoms, and its marks are the means around their 10% and 90% points. Its count includes its share of the bonds, so a formally empty shell has one too.", "Energies are from the Fermi level, and states are counted down to −17 eV. A shell may have gaps between its marks, so its centre is a mean and needn't be a level. Weight in a distant band can pull a mark far out, and the centre too.", "Densities of states are of both spins, and are converged to about 5%, except beside narrow peaks and in dips. Those at the Fermi level are averaged over about 0.1 eV, so beside a steep edge they take in its tail.", "The empty d shell of Cs isn't projected on, though those of Ca, Sr and Ba are. So the other atoms' figures take in part of that weight, and can read up to about a fifth higher than they would beside one of those three.", "The rest of the states lies in shells that aren't named, such as most elements' outer s, or in no orbital, as between the atoms. Most metals' empty p shells aren't projected on, so their neighbours' counts and shares take in part of that weight.", "These states are calculated without spin–orbit coupling, which would split Bi 6p, Cs 5p and Tl 6p."], "caution": "The crystal's structure or ground state is in some doubt; see the notes after the results.", "values": {"filled_shells": {"Cs 5p": {"electrons_per_atom": 5.9, "centre_eV": -9.74, "lower_mark_eV": -10.2, "upper_mark_eV": -9.4}, "Tl 6s": {"electrons_per_atom": 1.4, "centre_eV": -6.24, "lower_mark_eV": -9.5, "upper_mark_eV": -5.9}, "Tl 6p": {"electrons_per_atom": 1.8, "centre_eV": null, "lower_mark_eV": null, "upper_mark_eV": -1.2}, "Bi 6s": {"electrons_per_atom": 1.7, "centre_eV": -10.27, "lower_mark_eV": -11.6, "upper_mark_eV": -7.9}, "Bi 6p": {"electrons_per_atom": 4.1, "centre_eV": -1.4, "lower_mark_eV": -4.0, "upper_mark_eV": -0.5}}, "states_at_the_fermi_level_per_eV_per_atom": 0.059, "mean_states_per_eV_per_atom_in_ranges_from_the_fermi_level": {"−1.5 to 0 eV": 0.64, "−0.3 to 0 eV": 0.12, "0 to 0.3 eV": 0.18, "0 to 1.5 eV": 0.22}, "shares_at_the_fermi_level_percent": {"Bi 6p": 73, "Tl 6s": 11, "Tl 6p": 1, "the rest": 15}, "states_at_the_fermi_level_per_eV_per_atom_of_its_element": {"Tl 6s": 0.039, "Tl 6p": 0.004, "Bi 6s": 0.0, "Bi 6p": 0.13}}, "structure": {"cell": {"a": 7.237, "b": 17.584, "c": 7.331}, "sites": [["Cs", "8j", 0.251, 0.3299, 0], ["Li", "4a", 0, 0, 0.25], ["Tl", "4b", 0.5, 0, 0.25], ["Bi", "8j", 0.2509, 0.0947, 0]], "relaxed_in": "r²SCAN+rVV10", "starting_structure": "a calculated one from the Alexandria database"}, "ground_state": {"method": "r²SCAN+rVV10", "program": "our DFT code", "energy_above_hull_meV_per_atom": 12, "magnetic_order": "none"}, "notes_on_the_results": {"notes": ["Part of Tl 6p lies far down, among the s bands, which pull its lower mark down to −10.6 eV, and can pull its centre too, which comes out at −3.52 eV, so neither is given as a value.", "Within 1.5 eV of the Fermi level the density of states, per eV and atom and averaged over about 0.1 eV, is highest (1.14) at the lower end of that range. Within 1.5 eV of the Fermi level it is lowest (0.029) at the upper end of that range.", "The remaining notes are on the crystal's structure and ground state.", "The ground state's bands, in r²SCAN+rVV10, touch or overlap only slightly, and that functional can close a real gap.", "Spin–orbit coupling takes the ground state's density of states at the Fermi level from 0.06 to 0.26 per eV per atom."]}, "run_times": {"this_property": ["Our DFT code, r²SCAN+rVV10 single point with density of states (12 atoms, 6×6×6 k-mesh, 10×10×10 k-mesh for the density of states): 2.1 min on 16 vCPUs (Intel Xeon)."]}}